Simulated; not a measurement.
{"material": "amorphous Al₀.₅Hf₀.₅O₁.₀₇N₀.₄₆ on Si", "family": "amorphous insulators on silicon, germanium and other cubic channels", "design": {"channel": "Si", "host": "Hf", "guest": "Al", "share": 0.5, "nitrogen": 0.3}, "what": "one cell of amorphous Al₀.₅Hf₀.₅O₁.₀₇N₀.₄₆", "formula": "Al22Hf22N20O47", "method": "Quenched from the melt with the learned potential PET-MAD, which also gave the vibrations, and relaxed with its cell in r²SCAN (our DFT code). The gap with vibrations is from one snapshot, so its difference from the gap at rest is noisy. A gap is at Γ. It passes over one filled level for every 20 anions, and up to as many empty ones that are spread over fewer than ten atoms. The optical permittivity is from r²SCAN in VASP.", "check_against_measurements": {"summary": "This method failed its check, against internal photoemission from one group on 12 channels and photoemission from seven groups on silicon. Between channels, a change in the insulator's conduction edge over the channel's valence edge was 0.68 eV off (root mean square), where 0.5 was allowed and predicting no change gives 0.70. A change of insulator was 0.69 eV off for electrons, against 0.64, and 0.87 for holes, against 0.92. Without silica, both were about twice as far off as predicting no change. Against internal photoemission, the conduction edges of insulators other than silica lay 0.5 eV too low on silicon, on average, and 0.5 eV too high on germanium. Barriers for holes were 0.7 eV too high on average, and Al₂O₃'s and HfO₂'s on silicon 0.9 to 2.3 eV too high. Nine of the alloy channels weren't compared, SiGe among them. The channel's gap, which the barrier for electrons subtracts, is unchecked, as are the density, the permittivity and the bonds.", "properties": {}}, "caveats": ["By our own rule, a cell is partly crystallised if its cations' strongest Bragg peak is over half a perfect crystal's. Glassy ones have 0.15 to 0.4 of it, and some lie between.", "The hybrid's gaps of these glasses can miss those of real films by about 2 eV either way. Silica's is 9.9 eV against a measured 8.9 (Afanas'ev and Stesmans, 2000)."], "quench_ps": 14.1, "partly_crystallised": false, "density_g_cm3": 6.701, "optical_permittivity_zz": 4.094, "gap_ev": {"r2scan": 3.643, "hse06": 4.476, "dielectric_dependent_pbe0": 5.164, "dielectric_dependent_pbe0_with_vibrations": 4.872}, "cations": {"Al": {"anions_around": 4.5, "median_bond_angstrom": 1.844}, "Hf": {"anions_around": 5.909, "median_bond_angstrom": 2.116}}, "largest_force_left_ev_angstrom": 0.05, "structure_from_learned_potential": {"lattice_angstrom": [[11.122, 0.0, 0.0], [0.0, 11.122, 0.0], [0.0, 0.0, 11.122]], "sites_fractional": [["Hf", 0.7203, 0.4962, 0.7874], ["O", 0.5116, 0.597, 0.3589], ["O", 0.2651, 0.6057, 0.4684], ["Hf", 0.4688, 0.3731, 0.2828], ["Al", 0.9172, 0.138, 0.3802], ["Hf", 0.0292, 0.8355, 0.8465], ["O", 0.4001, 0.06, 0.5367], ["Al", 0.3356, 0.7651, 0.044], ["Al", 0.6887, 0.8434, 0.1159], ["O", 0.2856, 0.9909, 0.7285], ["Al", 0.1995, 0.5059, 0.3595], ["O", 0.2969, 0.9378, 0.0147], ["Hf", 0.9802, 0.9462, 0.1482], ["Al", 0.4924, 0.6958, 0.2364], ["Al", 0.5031, 0.5002, 0.0086], ["Al", 0.5603, 0.0101, 0.5742], ["O", 0.8691, 0.2648, 0.481], ["Hf", 0.2429, 0.8801, 0.3117], ["Al", 0.6132, 0.771, 0.6065], ["O", 0.2809, 0.2562, 0.4098], ["O", 0.2065, 0.6643, 0.0577], ["O", 0.1052, 0.579, 0.2516], ["N", 0.6181, 0.9143, 0.9747], ["Hf", 0.9553, 0.4631, 0.236], ["O", 0.3228, 0.0378, 0.2908], ["O", 0.6173, 0.79, 0.2482], ["Al", 0.9849, 0.2328, 0.1009], ["N", 0.318, 0.4697, 0.2479], ["O", 0.5173, 0.6252, 0.6025], ["N", 0.7146, 0.3336, 0.8659], ["O", 0.5747, 0.0584, 0.1895], ["O", 0.8536, 0.3542, 0.124], ["N", 0.4206, 0.7707, 0.8975], ["Hf", 0.399, 0.2404, 0.5517], ["Hf", 0.4093, 0.6325, 0.7595], ["Hf", 0.2041, 0.1961, 0.245], ["O", 0.944, 0.3815, 0.7113], ["O", 0.3152, 0.7652, 0.6766], ["N", 0.3592, 0.4116, 0.9763], ["O", 0.2363, 0.8549, 0.4859], ["Al", 0.1625, 0.1012, 0.7433], ["O", 0.5106, 0.2145, 0.3775], ["O", 0.0238, 0.5797, 0.6132], ["N", 0.083, 0.8366, 0.2444], ["Hf", 0.4111, 0.9588, 0.8637], ["Hf", 0.8973, 0.2216, 0.7921], ["O", 0.7217, 0.1584, 0.0569], ["O", 0.1257, 0.4316, 0.9137], ["Hf", 0.2751, 0.3612, 0.8166], ["O", 0.4327, 0.2943, 0.73], ["Al", 0.4789, 0.0705, 0.3145], ["N", 0.973, 0.8047, 0.02], ["O", 0.7152, 0.7114, 0.0269], ["Al", 0.5858, 0.728, 0.9203], ["N", 0.857, 0.5258, 0.3805], ["O", 0.1055, 0.9893, 0.8703], ["Hf", 0.1649, 0.7015, 0.6082], ["N", 0.8674, 0.585, 0.859], ["O", 0.4898, 0.8596, 0.5737], ["N", 0.4823, 0.1479, 0.9448], ["O", 0.045, 0.8396, 0.6378], ["N", 0.0982, 0.3399, 0.1675], ["N", 0.7213, 0.9337, 0.5942], ["Al", 0.3412, 0.9124, 0.5957], ["N", 0.7978, 0.9306, 0.2035], ["N", 0.2771, 0.517, 0.7219], ["O", 0.7442, 0.133, 0.3534], ["O", 0.4769, 0.6381, 0.089], ["O", 0.9097, 0.1369, 0.2134], ["Al", 0.5897, 0.066, 0.0343], ["Hf", 0.5808, 0.2019, 0.79], ["Al", 0.1433, 0.2599, 0.4913], ["Hf", 0.9183, 0.9648, 0.6145], ["N", 0.1113, 0.0893, 0.1218], ["O", 0.7035, 0.7328, 0.476], ["Al", 0.4405, 0.2764, 0.0389], ["Hf", 0.0295, 0.5273, 0.7954], ["O", 0.4471, 0.4092, 0.4838], ["Al", 0.1904, 0.0587, 0.9845], ["O", 0.575, 0.9837, 0.4077], ["Al", 0.8646, 0.6715, 0.9983], ["O", 0.6442, 0.762, 0.765], ["O", 0.8746, 0.896, 0.7881], ["O", 0.2172, 0.2329, 0.6354], ["Al", 0.0696, 0.7028, 0.1434], ["Hf", 0.6985, 0.9396, 0.7937], ["O", 0.3715, 0.2383, 0.1761], ["Al", 0.7492, 0.0915, 0.1996], ["O", 0.3604, 0.7852, 0.2129], ["N", 0.5684, 0.3746, 0.1017], ["Hf", 0.2174, 0.4732, 0.0921], ["O", 0.5927, 0.1914, 0.5928], ["O", 0.0777, 0.1541, 0.3901], ["O", 0.6478, 0.4004, 0.3491], ["O", 0.9607, 0.2073, 0.9493], ["Hf", 0.7286, 0.8978, 0.3898], ["O", 0.7296, 0.4642, 0.5932], ["O", 0.9, 0.9838, 0.4324], ["O", 0.9396, 0.5982, 0.1165], ["Al", 0.7186, 0.3199, 0.0392], ["Hf", 0.9371, 0.4425, 0.5269], ["Al", 0.4186, 0.5638, 0.4896], ["N", 0.5649, 0.5623, 0.8669], ["N", 0.0032, 0.112, 0.6817], ["O", 0.2244, 0.1783, 0.8771], ["Hf", 0.6854, 0.2638, 0.4562], ["O", 0.753, 0.1151, 0.7829], ["N", 0.0856, 0.4059, 0.4333], ["N", 0.5385, 0.0206, 0.7465], ["O", 0.1182, 0.6877, 0.7989], ["Hf", 0.691, 0.5547, 0.4393]]}, "structure_after_r2scan": {"lattice_angstrom": [[11.147, -0.058, -0.006], [-0.058, 11.151, -0.025], [-0.006, -0.025, 11.069]], "sites_fractional": [["Hf", 0.7203, 0.4975, 0.7872], ["O", 0.5125, 0.5946, 0.3572], ["O", 0.2671, 0.6052, 0.4687], ["Hf", 0.4694, 0.3729, 0.2819], ["Al", 0.9169, 0.1382, 0.3813], ["Hf", 0.0262, 0.8349, 0.8455], ["O", 0.3996, 0.0599, 0.5377], ["Al", 0.3352, 0.7663, 0.0439], ["Al", 0.6884, 0.8439, 0.116], ["O", 0.2841, 0.9914, 0.7283], ["Al", 0.2002, 0.505, 0.3601], ["O", 0.2953, 0.9377, 0.0147], ["Hf", 0.9805, 0.946, 0.1497], ["Al", 0.492, 0.695, 0.2367], ["Al", 0.504, 0.4999, 0.0098], ["Al", 0.5587, 0.0094, 0.5737], ["O", 0.8687, 0.2652, 0.4801], ["Hf", 0.244, 0.8805, 0.3111], ["Al", 0.6135, 0.7725, 0.6047], ["O", 0.2801, 0.2564, 0.4111], ["O", 0.2063, 0.6653, 0.057], ["O", 0.1081, 0.5782, 0.2504], ["N", 0.6195, 0.9142, 0.9742], ["Hf", 0.9568, 0.4624, 0.236], ["O", 0.322, 0.0385, 0.2909], ["O", 0.6162, 0.7911, 0.2484], ["Al", 0.9863, 0.2322, 0.1004], ["N", 0.318, 0.4667, 0.2492], ["O", 0.5171, 0.6261, 0.6015], ["N", 0.7146, 0.3353, 0.8661], ["O", 0.5752, 0.0569, 0.1892], ["O", 0.8542, 0.3544, 0.1243], ["N", 0.4227, 0.7724, 0.8997], ["Hf", 0.3987, 0.24, 0.5519], ["Hf", 0.4108, 0.6347, 0.7586], ["Hf", 0.2042, 0.1988, 0.2453], ["O", 0.942, 0.383, 0.7125], ["O", 0.3138, 0.7663, 0.6791], ["N", 0.36, 0.4097, 0.9773], ["O", 0.2363, 0.8538, 0.4855], ["Al", 0.1619, 0.1009, 0.744], ["O", 0.51, 0.2142, 0.3768], ["O", 0.0267, 0.5787, 0.6133], ["N", 0.0836, 0.8367, 0.2446], ["Hf", 0.41, 0.9596, 0.8637], ["Hf", 0.8967, 0.2222, 0.7915], ["O", 0.7211, 0.1592, 0.0576], ["O", 0.1274, 0.4322, 0.9121], ["Hf", 0.276, 0.3622, 0.8167], ["O", 0.4333, 0.2927, 0.7308], ["Al", 0.4782, 0.0703, 0.3131], ["N", 0.9731, 0.8048, 0.0211], ["O", 0.7153, 0.7118, 0.0283], ["Al", 0.5873, 0.7288, 0.9205], ["N", 0.8589, 0.5266, 0.3814], ["O", 0.1039, 0.9878, 0.8706], ["Hf", 0.1648, 0.7029, 0.6076], ["N", 0.8681, 0.5865, 0.8591], ["O", 0.4882, 0.8588, 0.5758], ["N", 0.4828, 0.1461, 0.9446], ["O", 0.0442, 0.84, 0.6359], ["N", 0.0992, 0.3403, 0.1651], ["N", 0.7188, 0.9329, 0.5919], ["Al", 0.3407, 0.9124, 0.596], ["N", 0.7984, 0.9315, 0.2024], ["N", 0.281, 0.5169, 0.7212], ["O", 0.7428, 0.1298, 0.3548], ["O", 0.4762, 0.6363, 0.0901], ["O", 0.9093, 0.1391, 0.2141], ["Al", 0.5902, 0.0655, 0.0341], ["Hf", 0.5805, 0.2016, 0.7898], ["Al", 0.1423, 0.26, 0.4919], ["Hf", 0.9183, 0.9637, 0.6138], ["N", 0.1095, 0.0904, 0.1222], ["O", 0.7025, 0.7324, 0.4738], ["Al", 0.441, 0.2752, 0.0383], ["Hf", 0.0293, 0.5279, 0.7964], ["O", 0.4483, 0.4084, 0.4842], ["Al", 0.1892, 0.0581, 0.9851], ["O", 0.5706, 0.9825, 0.4072], ["Al", 0.8641, 0.6718, 0.0001], ["O", 0.6445, 0.7619, 0.764], ["O", 0.8729, 0.8964, 0.7871], ["O", 0.2167, 0.2336, 0.6364], ["Al", 0.0701, 0.7021, 0.144], ["Hf", 0.6977, 0.9402, 0.7944], ["O", 0.3721, 0.2373, 0.1757], ["Al", 0.7502, 0.0916, 0.1995], ["O", 0.361, 0.7851, 0.2141], ["N", 0.5688, 0.3742, 0.1016], ["Hf", 0.2186, 0.4741, 0.0928], ["O", 0.594, 0.1915, 0.5927], ["O", 0.0772, 0.1541, 0.3896], ["O", 0.6486, 0.3992, 0.3486], ["O", 0.9597, 0.2069, 0.9482], ["Hf", 0.7251, 0.8994, 0.3899], ["O", 0.7304, 0.4661, 0.5938], ["O", 0.8995, 0.9844, 0.4319], ["O", 0.9401, 0.5981, 0.1173], ["Al", 0.7189, 0.32, 0.0395], ["Hf", 0.9383, 0.4433, 0.5266], ["Al", 0.4197, 0.5621, 0.4888], ["N", 0.5664, 0.5626, 0.8681], ["N", 0.003, 0.1122, 0.6813], ["O", 0.2248, 0.1773, 0.8781], ["Hf", 0.6848, 0.2627, 0.4547], ["O", 0.7527, 0.1158, 0.783], ["N", 0.0851, 0.4047, 0.4317], ["N", 0.5383, 0.0205, 0.7463], ["O", 0.1166, 0.6889, 0.7986], ["Hf", 0.6928, 0.5541, 0.4391]]}, "run_times": ["r²SCAN and HSE06 on the channel's crystal in our DFT code (8 atoms): 26 s on 16 vCPUs (Intel Xeon).", "melt, quench and vibrations of the glass with PET-MAD, 6 runs (111 atoms): 2,237 to 5,123 s each on 4 vCPUs (AMD EPYC).", "r²SCAN relaxation of the glass in our DFT code, 6 runs (111 atoms): 168 to 415 s each on 16 vCPUs (AMD EPYC, Intel Xeon).", "levels of the glass in our DFT code, once with HSE06 and twice with dielectric-dependent PBE0, 6 runs (111 atoms): 306 to 1,129 s each on 16 vCPUs (AMD EPYC, Intel Xeon).", "melt and quench of the insulator on the channel with PET-MAD, 10 runs (228 atoms): 511 to 2,838 s each on 16 vCPUs (AMD EPYC, Intel Xeon).", "r²SCAN relaxation of the stack in our DFT code, 10 runs (228 atoms): 135 to 395 s each on 16 vCPUs (AMD EPYC, Intel Xeon)."]}